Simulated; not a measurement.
{"formula": "Sc7Au2Te2", "space_group": "Imm2", "property": "relaxed structure and formation energy", "method": {"name": "r²SCAN", "program": "our DFT code", "known_error": "On alloys and other crystals with few anions or none in our tests, it missed measured formation enthalpies by 0.05 eV per atom and volumes by 1.5% on average. Its competing phases and elements may have used any of our builds. Put on one zero, their energies agreed within 0.13 meV per atom in nine of ten, but about one magnetic run in fifty ended in another state."}, "notes": ["A learned potential took the relaxation's first steps, and DFT finished it. No distortion of lower symmetry was looked for, except any that an order of spins or orbitals brings, so the crystal may be unstable against one.", "The values with spin–orbit coupling rest on a further run, with no atom moved. All the others leave it out. In our tests on six compounds, our DFT code and VASP differed by 0.01 eV per atom on average in the coupling's effect on the formation energy.", "The hull is built from a list of measured and predicted phases of these elements, in the same method. Most of those were relaxed by a learned potential and then loosely by DFT, which in a few left the potential's cell as it was.", "In our tests the cohesive energies of 22 transition metals missed by 0.4 eV per atom on average, and a compound carries its elements' errors in proportion.", "The states at the Fermi level are averaged over about 0.1 eV.", "A label such as Sc1 counts that element's sites, in the structure's order.", "The formation energy is relative to hcp Sc (ferromagnetic in r²SCAN, unlike the real metal; the moments lower that metal by about 40 meV per Sc atom), fcc Au and trigonal Te.", "Our list of phases has no other structure of this formula, so none was compared."], "structure": {"cell": {"a": 3.861, "b": 14.425, "c": 9.114}, "sites": [["Sc", "2a", 0, 0, 0], ["Sc", "4d", 0, 0.1274, 0.41], ["Sc", "4d", 0, 0.3161, 0.624], ["Sc", "4d", 0, 0.3583, 0.2628], ["Au", "4d", 0, 0.2366, 0.9299], ["Te", "2a", 0, 0, 0.661], ["Te", "2b", 0, 0.5, 0.7585]], "relaxed_in": "r²SCAN", "before_relaxation": {"source": "a calculated one, made by putting other elements into a structure from the Materials Project or the Crystallography Open Database and relaxing it with the learned potential PET-OMat", "space_group": "Imm2", "cell": {"a": 3.889, "b": 14.493, "c": 9.08}, "sites": [["Sc", "2a", 0, 0, 0], ["Sc", "4d", 0, 0.1269, 0.4124], ["Sc", "4d", 0, 0.316, 0.6269], ["Sc", "4d", 0, 0.3573, 0.2591], ["Au", "4d", 0, 0.2356, 0.9328], ["Te", "2a", 0, 0, 0.6627], ["Te", "2b", 0, 0.5, 0.7613]]}}, "values": {"formation_energy_eV_per_atom": -0.86, "energy_above_hull_meV_per_atom": 27, "cohesive_energy_eV_per_atom": 4.46, "band_gap_eV": 0.0, "states_at_fermi_level_per_eV_per_atom": 0.79, "unenhanced_sommerfeld_coefficient_mJ_per_K2_per_mol_of_atoms": 1.85, "density_g_per_cm3": 6.31, "volume_Å3_per_atom": 23.07, "magnetic_order": "none", "list_of_orders": [{"order": "no moments", "energy_meV_per_magnetic_atom": 0}, {"order": "parallel spins (0.2 μB on Sc)", "energy_meV_per_magnetic_atom": 3.5}], "formation_energy_with_spin_orbit_eV_per_atom": -0.879, "band_gap_with_spin_orbit_eV": 0.0, "states_at_fermi_level_with_spin_orbit_per_eV_per_atom": 0.8, "dimensions_of_bonding": 3, "is_polar": true, "nearest_neighbours_Å": {"Sc–Au": 2.73, "Sc–Te": 2.92}, "neighbours": {"Sc1": "3 Te (2 at 3.05 and 1 at 3.09 Å), 10 Sc (4 at 3.47, 4 at 3.55 and 2 at 3.86 Å) and 2 Au at 3.47 Å", "Sc2": "2 Au at 2.76 Å, 3 Te (1 at 2.93 and 2 at 3.00 Å) and 9 Sc at 3.34 to 3.86 Å", "Sc3": "3 Au (2 at 2.73 and 1 at 3.01 Å), 1 Te at 2.92 Å and 8 Sc at 3.34 to 3.47 Å", "Sc4": "3 Au (2 at 2.81 and 1 at 3.51 Å), 2 Te at 2.96 Å and 6 Sc at 3.35 to 3.59 Å", "Au": "9 Sc (7 at 2.73 to 3.01 and 2 at 3.47 to 3.51 Å)", "Te1": "7 Sc (2 at 2.93, 4 at 2.96 and 1 at 3.09 Å)", "Te2": "8 Sc (2 at 2.92, 4 at 3.00 and 2 at 3.05 Å)"}, "shortest_distances_of_other_pairs_Å": {"Au–Au": 3.86}, "lowest_mixture_of_other_formulas": [{"formula": "Sc2Au", "space_group": "Pnma", "share_of_atoms": 0.545, "formation_energy_eV_per_atom": -0.715, "structure_is_from": "the Materials Project"}, {"formula": "Sc2Te", "space_group": "Pnma", "share_of_atoms": 0.273, "formation_energy_eV_per_atom": -0.924, "structure_is_from": "the Materials Project"}, {"formula": "ScTe", "space_group": "P6_3/mmc", "share_of_atoms": 0.182, "formation_energy_eV_per_atom": -1.342, "structure_is_from": "the Materials Project"}], "energy_above_that_mixture_meV_per_atom": 27}, "notes_on_the_results": {"notes": ["Through its 1 to 3 Te, each Sc shares a face with 0 to 1 Sc, edges with 0 to 2 Sc, and corners with 7 to 16 Sc (Sc–Te–Sc 69 to 143°). That count leaves out Au.", "This is the lowest state found from six collinear starts. The list's distances and energies, per magnetic atom, are from rougher runs with fewer k-points, on the structure relaxed from parallel spins. The atoms that count as magnetic here are 1/7 of the Sc."]}, "run_times": {"relaxation_and_ground_state": ["The learned potential PET-MAD, first guess at the structure, which DFT may not use (11 atoms): 12 s on 4 vCPUs (AMD EPYC).", "Our DFT code, r²SCAN single point, 12 runs: from 8 s (11 atoms, 144 k-points, light settings) to 11 min (22 atoms, 72 k-points, spin-polarised, light settings) on 4 vCPUs, summing to 28 min.", "Our DFT code, r²SCAN relaxation, 3 runs (11 atoms, 160 k-points, spin-polarised): from 48 s (2 steps) to 1.8 min (6 steps) on 4 vCPUs, summing to 3.7 min.", "Our DFT code, r²SCAN relaxation (11 atoms, 160 k-points, spin-polarised, 6 steps): 6 s on one H100 GPU.", "Our DFT code, r²SCAN single point with band energies (11 atoms, 216 k-points, bands at 160 k-points): 35 s on 16 vCPUs (AMD EPYC).", "Our DFT code, r²SCAN single point with density of states (11 atoms, 96 k-points, 768-point k-mesh for the density of states): 48 s on 4 vCPUs (Intel Xeon 6975P-C).", "Our DFT code, r²SCAN+SOC single point with density of states (11 atoms, 96 k-points, 768-point k-mesh for the density of states): 2.5 min on 4 vCPUs (Intel Xeon 6975P-C).", "Together these used 2.5 vCPU-hours and 6 s of an H100."]}}